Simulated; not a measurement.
{"formula": "Hf2ZrTiN4", "space_group": "P2/m", "property": "optical response and colour of a metal", "method": {"name": "r²SCAN", "program": "dft", "known_error": "In our tests on 21 metals, its reflectance near 633 nm missed the measured one by 4 percentage points in the median, but by 19 to 28 in copper, TiN and AuAl₂, and in an earlier test by 38 in VN."}, "notes": ["The spectrum is that of independent particles, without local fields or spin–orbit coupling. The free electrons' damping isn't calculated, but taken as 0.1 eV. The transitions between bands are smeared by 0.1 eV, and their lifetimes, which would smooth peaks and dips, are left out.", "A reflectance is a flat surface's at normal incidence, and the colour is that of its mirror reflection in daylight. They and ε are means over polarisations. The film is free-standing and has that mean ε, and the sunlight is AM1.5G. The sphere is far smaller than the wavelength, and a value for a range is a mean over photon energy.", "The lowest plasmon is taken as the first energy at which ε₁ rises through zero with an ε₂ under 2, or under 5 if that zero is sharp. The strongest peak of energy loss can lie far higher."], "values": {"unscreened_plasma_energy_of_free_electrons_eV": 7.33, "least_unscreened_plasma_energy_over_polarisations_eV": 6.52, "polarisation_of_plasmon_and_onset": "in the direction in which the crystal conducts best", "lowest_plasmon_eV": 3.26, "interband_onset_eV": null, "width_of_clear_window_above_plasmon_eV": 0.0, "reflectance_percent": {"450 nm": 66, "550 nm": 81, "633 nm": 87, "650 nm": 87}, "permittivity_at_633_nm": {"ε1": -13, "ε2": 3.9}, "interband_ε2": {"0.5 eV": 71, "0.75 eV": 29, "1 eV": 12, "1.25 eV": 6.9, "1.5 eV": 5.1, "2 eV": 3.1, "3 eV": 1.5, "5 eV": 3.9}, "plasmonic_quality_−ε1/ε2_at_633_nm": 3.4, "colour_CIELAB": {"L*": 92, "a*": -2, "b*": 13, "C*": 13}, "sunlight_absorbed_by_an_opaque_piece_percent": 17, "daylight_through_a_10_nm_film_percent": 58, "width_of_hyperbolic_range_eV": 0.0, "absorption_of_a_small_sphere_in_water_um2_per_um3": {"400 to 700 nm": 59, "700 to 1350 nm": 1.5}, "mean_interband_ε2_from_800_to_2500_nm": 21}, "structure": {"cell": {"a": 5.484, "b": 3.175, "c": 5.491, "beta": 109.47}, "sites": [["Hf", "1a", 0, 0, 0], ["Hf", "1f", 0, 0.5, 0.5], ["Zr", "1e", 0.5, 0.5, 0], ["Ti", "1g", 0.5, 0, 0.5], ["N", "2m", 0.2455, 0, 0.7428], ["N", "2n", 0.2503, 0.5, 0.2557]], "relaxed_in": "r²SCAN", "starting_structure": "a calculated one from the Alexandria database"}, "ground_state": {"method": "r²SCAN", "program": "dft", "energy_above_hull_meV_per_atom": 63, "magnetic_order": "none"}, "notes_on_the_results": {"notes": ["The free electrons' plasma energy is 7.33 eV (7.8 along b, 7.6 at 3° from c and 6.5 nearly perpendicular to the bc plane). The plasmon is given for light polarised in the direction in which the crystal conducts best. With the transitions between bands, the lowest plasmon lies at 3.26 eV, where that polarisation's ε₁ rises through zero and ε₂, with the free electrons' part, is 1.6.", "For light polarised in the direction in which the crystal conducts best, the ε₂ of the transitions between bands is already over 1 at 0.3 eV, the lowest energy that is looked at, so no onset is given. It is over 1 at the plasmon, so no clear window, in which it would stay under 1, opens there.", "Between 0.5 and 5 eV, a small sphere of it in water absorbs with its most prominent peak at 2.80 eV, where its cross-section for each volume is 142 μm² per μm³ and ε is −2.9 + 1.9i for the polarisation that absorbs most. The sphere's plasmon needs ε₁ near −3.5 and a small ε₂.", "From 3.23 eV to 3.34 eV, ε₁ is negative for one polarisation and positive for another. But to count as hyperbolic it has to be larger in size than ε₂ in both, and no such range is 0.05 eV wide. Within that stretch it comes nearest at 3.28 eV, where ε is −0.36 + 1.6i at 6° from a and 0.33 + 1.5i nearly perpendicular to the ab plane."]}, "run_times": {"this_property": ["r²SCAN single point with independent-particle optics (8 atoms, 686 k-points, 101 bands, k·p interpolation between the k-points): 2.2 min on 4 vCPUs (AMD EPYC)."]}}